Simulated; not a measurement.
{"formula": "Na2TlInS4", "space_group": "P2/m", "property": "spin–orbit splittings at the band edges", "method": {"name": "r²SCAN with spin–orbit coupling", "program": "dft", "known_error": "In our tests on 11 semiconductors with no atom heavier than tellurium, r²SCAN's split-off energies were typically 5% under the measured ones (in Carrier and Wei, arXiv:cond-mat/0403409), while its gaps are usually too narrow, and its spin splittings have had only one test against measurement (Sakano et al., arXiv:1205.3005)."}, "notes": ["The bands, and so the gap, were made self-consistent with spin–orbit coupling, with no atom moved.", "The crystal has an inversion, which with time reversal keeps every level twofold, so no band's spins are split.", "Coordinates of k are in the reciprocal axes of the conventional cell."], "caution": "The crystal's structure or ground state is in some doubt; see the notes after the results.", "structure": {"cell": {"a": 6.715, "b": 3.869, "c": 7.025, "beta": 108.6}, "sites": [["Na", "1a", 0, 0, 0], ["Na", "1e", 0.5, 0.5, 0], ["Tl", "1f", 0, 0.5, 0.5], ["In", "1g", 0.5, 0, 0.5], ["S", "2m", 0.2487, 0, 0.7246], ["S", "2n", 0.2662, 0.5, 0.2771]], "relaxed_in": "r²SCAN", "starting_structure": "a calculated one from the Alexandria database"}, "values": {"r²SCAN_gap_without_the_coupling_eV": 1.03, "r²SCAN_gap_with_the_coupling_eV": 1.04, "valence_top_at": "near k = (0.31, 0, 0.21)", "conduction_bottom_at": "zone-boundary point k = (0.5, 0.5, −0.5)", "valence_spin_splitting_meV": 0, "valence_spin_splitting_coefficient_α_eV_Å": 0, "conduction_spin_splitting_meV": 0, "conduction_spin_splitting_coefficient_α_eV_Å": 0}, "ground_state": {"method": "r²SCAN", "program": "dft", "energy_above_hull_meV_per_atom": 6, "magnetic_order": "none"}, "notes_on_the_results": {"notes": ["Without the coupling, neither edge is a threefold level that lies clear of the other bands, so no split-off energy is given.", "The remaining notes are on the crystal's structure and ground state.", "Without spin–orbit coupling, a narrow gap in r²SCAN of a compound of Sb, Te, Hg or Tl can be too wide as well as too narrow."]}, "run_times": {"this_property": ["r²SCAN+SOC single point with band energies (8 atoms, 54 k-points, with a search for the band edges over many further k-points): 11 s on 16 vCPUs (Intel Xeon)."]}}